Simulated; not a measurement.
{"formula": "Fr4TlBr5", "space_group": "I4", "property": "refractive index and optical absorption", "method": {"name": "r²SCAN with spin–orbit coupling, by independent particles, with the shift that would give HSE06's gap without the coupling, and without excitons, local fields or phonons", "program": "dft", "known_error": "In our tests it missed 15 measured gaps of compounds of Tl, Pb or Bi by 0.4 eV on average, mostly too low, and eight refractive indices were 4% too high."}, "notes": ["Each transition is smeared by 0.1 eV, which limits how well an onset is placed.", "In our tests on five halides of Tl or Pb, HSE06's gap with the coupling was 0.4 to 1.0 eV narrower than the measured one.", "The remaining notes are on the crystal's structure and ground state.", "Nearly all the compounds of Fr from which the hull is built are copies of like elements' compounds, so a missing competing phase is likelier than usual.", "Without spin–orbit coupling, the gap in r²SCAN+rVV10 of a halide of Tl or Pb is typically about 10% too narrow.", "With spin–orbit coupling a gap in r²SCAN+rVV10 is usually too narrow, so it needn't be nearer the real one than the gap without."], "structure": {"cell": {"a": 11.355, "c": 7.29}, "sites": [["Fr", "8c", 0.0933, 0.2993, 0], ["Tl", "2a", 0, 0, 0.5047], ["Br", "2a", 0, 0, 0.0769], ["Br", "8c", 0.095, 0.281, 0.5003]], "relaxed_in": "r²SCAN+rVV10", "starting_structure": "a guess, made by putting other elements into another crystal's structure, with its cell estimated from like compounds, by learned potentials and a fit to DFT's volumes"}, "values": {"refractive_index_at_long_wavelengths": 1.75, "electronic_permittivity": 3.06, "refractive_index_at_589_nm": 1.79, "birefringence_at_long_wavelengths": 0.003, "birefringence_at_589_nm": 0.002, "abbe_number": 24, "onset_of_direct_absorption_at_1_per_μm_eV": 4.39, "onset_above_band_gap_eV": 0.01, "onset_of_direct_absorption_at_10_per_μm_eV": 4.39, "direct_absorption_at_589_nm_per_μm": 0, "efficiency_of_an_ideal_solar_cell_0.5_μm_thick_by_direct_absorption_percent": 0.0}, "ground_state": {"method": "r²SCAN+rVV10", "program": "dft", "energy_above_hull_meV_per_atom": 60, "magnetic_order": "none"}, "notes_on_the_results": {"notes": ["Every transition is moved up by 0.47 eV, which without the coupling would make the least direct gap 4.77 eV, as in HSE06. The coupling narrows r²SCAN's least direct gap by 0.38 eV, to 3.92 eV, which the shift makes 4.39 eV. It narrows r²SCAN's band gap by 0.36 eV, and the same change turns the 4.74 eV in HSE06 into 4.38 eV.", "All polarisations reach 1 per μm together, at 4.39 eV.", "Up to 11 eV, the mean ε₂, smoothed by 0.1 eV, has peaks of 2.5 at 5.4 eV, 2.6 at 6.4 eV and 3.5 at 9.4 eV.", "Without the coupling, by the same functional and shift, absorption would reach 1 per μm at 4.77 eV, which is 0.03 eV above its band gap of 4.74 eV; the spread between polarisations would be 0.25 eV; the index at 589 nm would be 1.78; the Abbe number would be 26.7; a film's efficiency would be 0.0%."]}, "run_times": {"this_property": ["r²SCAN single point, 2 runs (10 atoms): 20 s (24 k-points) and 48 s (96 k-points) on 4 vCPUs (Intel Xeon).", "r²SCAN single point with band energies, 3 runs (10 atoms, 24 k-points): from 38 s (bands at 17 k-points) to 88 s (bands at 38 k-points) on 4 vCPUs (Intel Xeon), summing to 3.5 min.", "HSE06 single point with band energies (10 atoms, 3×3×3 k-mesh, bands at 5 k-points): 30 s on 32 vCPUs (Intel Xeon).", "r²SCAN+SOC single point with band energies (10 atoms, 24 k-points, with a search for the band edges over many further k-points): 6.6 min on 16 vCPUs (Intel Xeon).", "r²SCAN+SOC single point with independent-particle optics (10 atoms, 45 k-points, 1,215-point k-mesh for the optics, 154 empty bands): 33 min on 32 vCPUs (Intel Xeon).", "r²SCAN single point with independent-particle optics (10 atoms, 45 k-points, 1,215-point k-mesh for the optics, 77 empty bands): 5.7 min on 16 vCPUs (Intel Xeon).", "r²SCAN single point with independent-particle optics (10 atoms, 45 k-points, 77 empty bands, k·p interpolation between the k-points): 4.4 min on 4 vCPUs (Intel Xeon).", "Together these used 22 vCPU-hours."]}}